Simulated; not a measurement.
{"formula": "SrZn2(AsO4)2", "space_group": "P2_1/c", "property": "point defect", "of": {"defect": "O vacancy", "site": ["O", "4e", 0.0607, 0.6255, 0.6151]}, "method": {"name": "DD-RSH-CAM supercell at one k-point, with the atoms held where r²SCAN left them after a search in PBEsol, and corrected for its size", "program": "VASP 6.6.1, with our DFT code for the band gap and the permittivities, and pydefect 0.10.1 for the correction", "known_error": "Seven anion vacancies' levels were 0.2 eV from measured ones on average."}, "notes": ["Only the nearest neighbours are listed, so longer bonds may be left out.", "In our tests on nine oxides of Zn, Cd or main-group metals, DD-RSH-CAM's gap was always wider than the measured one, by 0.7 eV on average. So this gap may be too wide, and levels may lie nearer one edge or both than is given.", "The remaining notes are on the crystal's structure and ground state.", "The gap in r²SCAN is typically 20 to 30% too narrow, by our tests."], "caution": "Some of these results are doubtful; see the notes after them.", "values": {"host_band_gap_eV": 7.7, "stable_charges": [2, 0], "further_charges_may_be_stable": true, "transition_levels": [{"charges": "+2/0", "above_valence_band_eV": 3.74, "below_conduction_band_eV": 3.96}]}, "structure": {"cell": {"a": 8.597, "b": 9.753, "c": 9.278, "beta": 92.06}, "sites": [["Sr", "4e", 0.2487, 0.0834, 0.1149], ["Zn", "4e", 0.0769, 0.6851, 0.0485], ["Zn", "4e", 0.4276, 0.0735, 0.7217], ["As", "4e", 0.0595, 0.0827, 0.7512], ["As", "4e", 0.4503, 0.7033, 0.062], ["O", "4e", 0.0195, 0.0647, 0.312], ["O", "4e", 0.0607, 0.6255, 0.6151], ["O", "4e", 0.0693, 0.2002, 0.6189], ["O", "4e", 0.2382, 0.0664, 0.8324], ["O", "4e", 0.2832, 0.6322, 0.0002], ["O", "4e", 0.4164, 0.2056, 0.5677], ["O", "4e", 0.4283, 0.6331, 0.6186], ["O", "4e", 0.4746, 0.1037, 0.3025]], "relaxed_in": "r²SCAN", "starting_structure": "a measured one from the Crystallography Open Database"}, "ground_state": {"method": "r²SCAN", "program": "our DFT code", "energy_above_hull_meV_per_atom": 0, "magnetic_order": "none"}, "notes_on_the_results": {"notes": ["Charges from +2 to 0 were calculated, in a supercell of 104 atoms whose images lie 12.4 Å apart. There, at one mean-value k-point, away from Γ, VASP relaxed ten defect structures with PBEsol, and then, with r²SCAN, the best at each charge that the defect held. A relaxation stops, often at its first step in the second functional, once it is predicted to gain under 4 meV more in the first or 8 meV in the second, and that gain is counted. One that runs out of steps may have up to 50 meV left. The size correction (after Kumagai and Oba) uses a static permittivity of 7.1 to 7.6 by axis. Of three sites it is on the one that is lowest at a charge of +2, by 0.03 and 0.40 eV in PBEsol. Its other charges were started only there, and on another site its levels may differ. Of the eight sites that O has, only three were calculated.", "VASP then ran DD-RSH-CAM on three of the defect's structures and on the perfect cell, with the atoms held. Those are the states that were stable in r²SCAN or might become so, and the hybrid hasn't tested any other charge. The valence-band top is the perfect cell's highest level, moved by r²SCAN's step from its k-point to the true top, and the gap of 7.7 eV is DD-RSH-CAM's by our DFT code. DD-RSH-CAM's share of exact exchange falls from 100% at short range to 35% at long range, which is the inverse of the crystal's electronic permittivity, and is half way between at 0.4 Å.", "As the Fermi level rises through the gap, the defect's charge goes from +2 to 0. (+2/0) lies 3.74 eV above the valence-band top and 3.96 eV below the conduction-band bottom. It takes more than one electron at once (negative U), and there the charge +1 lies 0.51 eV higher. No negative state was found to be stable in the gap.", "Counting from the valence-band top, the study from r²SCAN's energies, in HSE06's gap of 5.1 eV, has (+2/0) at 1.83 eV. That puts (+2/0) 3.25 eV below HSE06's conduction-band bottom.", "At a charge of +2, one As atom nearby moves 1.1 Å away from the site, and then has 4 O at 1.67 to 1.89 Å. At a charge of 0, its nearest As (at first 1.70 Å away) moves about 0.3 Å inwards, and its nearest Zn (at first 1.95 Å away) moves about 0.15 Å inwards.", "At a charge of 0, DD-RSH-CAM leaves a force of 2.1 eV/Å, net of any in the perfect cell, on an atom, so that state might gain up to some tenths of an eV by relaxing.", "No run was made at a negative charge, since the search stops where PBEsol shows no level of the defect's own for more electrons, so such a state isn't ruled out."]}, "run_times": {"this_property": ["Our DFT code, r²SCAN DFPT permittivity and Born charges with their ground state (52 atoms, 16 k-points, further k-points of its own for the field's response): 70 s on 16 vCPUs (AMD EPYC).", "Our DFT code, RPA@r²SCAN dielectric matrix at one q-point with its ground state (52 atoms, 1 k-point, 3,243 empty bands, 100 eV screening cutoff): 3.5 min on 16 vCPUs (AMD EPYC).", "Our DFT code, DD-RSH-CAM single point (52 atoms, 8 k-points): 4.0 min on 32 vCPUs (AMD EPYC).", "Our DFT code, r²SCAN single point (52 atoms, 16 k-points): 14 s on 16 vCPUs (AMD EPYC).", "Our DFT code, HSE06 single point (52 atoms, 8 k-points): 3.6 min on 32 vCPUs (AMD EPYC).", "Our DFT code, r²SCAN single point with band energies (52 atoms, 36 k-points, bands at 4 k-points): 24 s on 16 vCPUs (AMD EPYC).", "Our DFT code, r²SCAN DFPT Γ-point phonons, permittivity and Born charges with their ground state (52 atoms, 16 k-points, further k-points of its own for the field's response): 5.8 min on 16 vCPUs (AMD EPYC).", "pydefect, finite-size charge corrections, 10 runs: 2 to 3 s each on 4 vCPUs, summing to 21 s.", "Its runs, timed or not, include those on the perfect crystal, and the semilocal search for the defect's structures."]}}